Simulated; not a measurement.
{"formula": "La3YO6", "space_group": "Ia-3", "property": "band gap under pressure", "method": {"name": "r²SCAN, from cells of slightly less and more volume with the shape and atoms relaxed, at 0 K", "program": "dft", "known_error": "In our tests of r²SCAN on nine mostly stiff crystals without moments, the gap's dE/d ln V was on average 1.0 eV from the measured one and its dE/dP 7 meV per GPa, though a soft crystal's error per GPa can be many times that."}, "notes": ["The remaining notes are on the crystal's structure and ground state.", "The gap in r²SCAN is typically 20 to 30% too narrow, by our tests."], "caution": "Some of these results are doubtful; see the notes after them.", "values": {"gap_slope_with_pressure_meV_per_GPa": -4.6, "gap_slope_with_log_volume_eV": 0.56, "least_direct_gap_slope_with_log_volume_eV": null, "hydrostatic_bulk_modulus_GPa": 123}, "structure": {"cell": {"a": 11.192}, "sites": [["La", "24d", 0.2815, 0, 0.25], ["Y", "8a", 0, 0, 0], ["O", "48e", 0.0954, 0.1343, 0.6266]], "relaxed_in": "r²SCAN", "starting_structure": "an ordered model of a disordered alloy, made by putting other elements into a structure from the Materials Project or the Crystallography Open Database and relaxing it with the learned potential PET-OMat"}, "ground_state": {"method": "r²SCAN", "program": "dft", "energy_above_hull_meV_per_atom": 23, "band_gap_eV": 3.48, "magnetic_order": "none"}, "notes_on_the_results": {"notes": ["With 2% less and more volume (steps of 0.02 in ln V), and the shape and atoms relaxed, the pressure changes by +2.57 and −2.34 GPa, which is a bulk modulus of 123 GPa.", "The r²SCAN gap changes by −13 meV when squeezed and by +10 meV when stretched, so dE/d ln V is 0.56 eV and dE/dP is −4.6 meV per GPa.", "The least direct gap changes by +3 meV when squeezed and by −11 meV when stretched. Those make no single slope. The squeezed side alone gives a dE/d ln V of −0.14 eV and the stretched side −0.57, and neither counts as a result.", "A slope of under 1 eV in the volume is within the method's error, so even its sign is unsure.", "The remaining notes are on the crystal's structure and ground state.", "Another structure of this formula, one built by analogy in space group R-3, lies 20 meV per atom below the crystal."]}, "run_times": {"this_property": ["r²SCAN relaxation in a fixed cell, 3 runs (40 atoms, 4×4×4 k-mesh): from 21 s (4 steps) to 32 s (5 steps) on 16 vCPUs (AMD EPYC), summing to 76 s.", "r²SCAN single point with band energies, 3 runs (40 atoms, 3×3×3 k-mesh, bands at 18 k-points): 17 to 19 s each on 16 vCPUs (AMD EPYC), summing to 54 s.", "Together these used 35 vCPU-minutes."]}}